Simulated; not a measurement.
{"formula": "InAlN2", "space_group": "Pna2_1", "property": "spin–orbit splittings at the band edges", "method": {"name": "r²SCAN with spin–orbit coupling", "program": "dft", "known_error": "In our tests on 11 semiconductors with no atom heavier than tellurium, r²SCAN's split-off energies were typically 5% under the measured ones (in Carrier and Wei, arXiv:cond-mat/0403409), while its gaps are usually too narrow, and its spin splittings have had only one test against measurement (Sakano et al., arXiv:1205.3005)."}, "notes": ["The bands, and so the gap, were made self-consistent with spin–orbit coupling, with no atom moved.", "Coordinates of k are in the reciprocal axes of the conventional cell.", "The remaining notes are on the crystal's structure and ground state.", "The gap in r²SCAN is typically 20 to 30% too narrow, by our tests."], "structure": {"cell": {"a": 5.715, "b": 6.646, "c": 5.359}, "sites": [["In", "4a", 0.0907, 0.1235, 0], ["Al", "4a", 0.0761, 0.6256, 0.0029], ["N", "4a", 0.0596, 0.6032, 0.3544], ["N", "4a", 0.1042, 0.147, 0.4061]], "relaxed_in": "r²SCAN", "starting_structure": "a calculated one from the Materials Project"}, "values": {"r²SCAN_gap_without_the_coupling_eV": 2.04, "r²SCAN_gap_with_the_coupling_eV": 2.04, "valence_top_at": "near k = (0, 0.02, 0)", "conduction_bottom_at": "Γ", "valence_spin_splitting_meV": 3, "valence_spin_splitting_coefficient_α_eV_Å": 0.09, "conduction_spin_splitting_meV": 0, "conduction_spin_splitting_coefficient_α_eV_Å": "under 0.05"}, "measured": ["Measured on Al0.5In0.5N (alloy, wurtzite, P63mc): optical gap 2.56 eV (film, sputtered on sapphire, degenerate n-type 10^20-10^21 cm-3, Burstein-Moss shifted)."], "ground_state": {"method": "r²SCAN", "program": "dft", "energy_above_hull_meV_per_atom": 13, "magnetic_order": "none"}, "notes_on_the_results": {"notes": ["Without the coupling, the valence edge at Γ has three levels within 27 meV. With it, the second pair of levels there lies 23 meV lower than the first, and the third 34 meV lower. The closest fit to one threefold level has a split-off energy of 14 meV. That doesn't count as a value, since unrelated levels can fit so small an energy by chance.", "Without the coupling, the conduction edge isn't a threefold level that lies clear of the other bands, so it gets no split-off energy.", "Spins at the valence edge: the band's two branches lie 3.2 meV apart. The edge lies 0.020 Å⁻¹ from Γ, where time reversal makes them meet, and 1.1 meV higher than the band there. Near Γ they part by 2αk, with a linear coefficient α of 0.09 eV Å across [0 0 1] and next to nothing along it. The spins circle round the point at right angles to k, in Rashba's pattern. Their component along any one axis makes up at most 63% of their squared length, with each direction of k weighted by its splitting squared.", "Spins at the conduction edge: the band's two branches lie within 1 meV of each other. Near Γ they have no splitting that is linear in k, or one with a coefficient under 0.05 eV Å."]}, "run_times": {"this_property": ["r²SCAN+SOC single point with band energies (16 atoms, 48 k-points, with a search for the band edges): 1.9 min on 16 vCPUs (AMD EPYC)."]}}